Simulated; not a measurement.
{"formula": "C6H2Cl4InN2S4", "space_group": "Cmcm", "property": "band gap", "method": {"name": "HSE06, without phonons or spin–orbit coupling", "program": "dft", "known_error": "We have no test on such magnets, and in our tests on 44 magnetic insulators of 3d metals HSE06 missed the measured gap by 0.7 eV on average."}, "notes": ["Whether the gap is direct is judged in the zone of the magnetic cell, which is twice as large as the crystal's primitive cell and folds its bands.", "HSE06 with spin–orbit coupling isn't set up here for magnets.", "Spin–orbit coupling, which is left out, may change this gap.", "The remaining notes are on the crystal's structure and ground state.", "r²SCAN+rVV10 can choose the wrong magnetic order, or give one to a crystal that really has none."], "structure": {"cell": {"a": 8.892, "b": 10.443, "c": 13.777}, "sites": [["In", "4c", 0, 0.0183, 0.25], ["C", "8e", 0.3383, 0, 0], ["C", "16h", 0.08, 0.4047, 0.0464], ["N", "8f", 0, 0.209, 0.1418], ["H", "8e", 0.2164, 0, 0], ["S", "16h", 0.1568, 0.2785, 0.1097], ["Cl", "8f", 0, 0.1221, 0.6066], ["Cl", "8g", 0.23, 0.5582, 0.25]], "relaxed_in": "r²SCAN+rVV10", "starting_structure": "a measured one from the Crystallography Open Database"}, "values": {"band_gap_eV": 0.86, "gap_type": "indirect", "least_direct_gap_eV": 0.92, "band_gap_with_spin_orbit_eV": null, "sizes_of_the_largest_moments_within_atomic_spheres_μB": {"N": 0.2}}, "ground_state": {"method": "r²SCAN+rVV10", "program": "dft", "energy_above_hull_meV_per_atom": 249, "band_gap_eV": 0.5, "magnetic_order": "antiferromagnetic"}, "run_times": {"this_property": ["HSE06 single point with band energies (76 atoms, 4 k-points, bands at 6 k-points, spin-polarised): 2.5 min on 32 vCPUs (AMD EPYC)."]}}